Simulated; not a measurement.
{"formula": "C18H15Br2NO2", "space_group": "Pc", "property": "effective masses", "method": {"name": "r²SCAN+rVV10 without spin–orbit coupling or phonons, as the bare bands' conductivity masses, averaged over each edge's carriers at 300 K", "program": "The DFT code and BoltzTraP2 26.3.1"}, "notes": ["A carrier's mass is the harmonic mean over directions.", "The distance to the next band is the least at one k-point, among the states within 0.1 eV of the edge.", "A density-of-states mass gives the effective density of states at 300 K, and can lie under the conductivity mass where a band isn't parabolic.", "Values are capped at 50 mₑ. A heavier mass is only rough, and the interpolation's noise can make it far too light.", "Coordinates of k are in the reciprocal axes of the conventional cell.", "The remaining notes are on the crystal's structure and ground state.", "In a crystal of molecules, the gap in r²SCAN+rVV10 was typically 35 to 45% narrower than by G₀W₀ in our tests."], "values": {"electron_mass_mₑ": 9.0, "electron_masses_by_direction_mₑ": {"along b": 4.7, "along a": 9.9, "along c": "over 50"}, "electron_density_of_states_mass_mₑ": 6.2, "effective_density_of_conduction_states_at_300_K_per_cm3": 3.9e+20, "conduction_bottom_at": "zone-boundary point k = (0.5, 0, 0)", "distance_to_the_next_conduction_band_eV": 0.0, "hole_mass_mₑ": 23, "hole_masses_by_direction_mₑ": {"along b": 14, "along a": 21, "along c": "over 50"}, "hole_density_of_states_mass_mₑ": 11, "effective_density_of_valence_states_at_300_K_per_cm3": 8.8e+20, "valence_top_at": "zone-boundary point k = (0, 0.5, 0)", "distance_to_the_next_valence_band_eV": 0.0}, "structure": {"cell": {"a": 9.156, "b": 4.797, "c": 18.776, "beta": 91.98}, "sites": [["C", "2a", 0, 0.0745, 0], ["C", "2a", 0.1315, 0.0414, 0.5397], ["C", "2a", 0.1577, 0.1341, 0.7775], ["C", "2a", 0.1883, 0.0063, 0.7134], ["C", "2a", 0.2536, 0.3347, 0.805], ["C", "2a", 0.315, 0.0724, 0.6773], ["C", "2a", 0.3506, 0.0744, 0.1116], ["C", "2a", 0.3784, 0.409, 0.7697], ["C", "2a", 0.4077, 0.2778, 0.706], ["C", "2a", 0.485, 0.1716, 0.0961], ["C", "2a", 0.5188, 0.2995, 0.0245], ["C", "2a", 0.5246, 0.0894, 0.9645], ["C", "2a", 0.6147, 0.2167, 0.1415], ["C", "2a", 0.6475, 0.1729, 0.2139], ["C", "2a", 0.711, 0.3783, 0.102], ["C", "2a", 0.7714, 0.2973, 0.2438], ["C", "2a", 0.8392, 0.4903, 0.1314], ["C", "2a", 0.8682, 0.4511, 0.2039], ["H", "2a", 0.0028, -0.0055, 0.4447], ["H", "2a", 0.061, 0.0767, 0.8058], ["H", "2a", 0.1141, 0.1506, 0.1917], ["H", "2a", 0.2128, 0.3512, 0.055], ["H", "2a", 0.4165, 0.0006, 0.4542], ["H", "2a", 0.4512, 0.433, 0.2917], ["H", "2a", 0.4441, 0.4704, 0.0102], ["H", "2a", 0.5048, 0.3347, 0.6781], ["H", "2a", 0.5596, 0.191, 0.916], ["H", "2a", 0.5765, 0.0535, 0.247], ["H", "2a", 0.6011, 0.0778, 0.4788], ["H", "2a", 0.9138, 0.3917, 0.5995], ["H", "2a", 0.9018, 0.0136, 0.5225], ["H", "2a", 0.9647, 0.4573, 0.7292], ["H", "2a", 0.9945, 0.3009, 1.0013], ["O", "2a", 0.1475, 0.2955, 0.548], ["O", "2a", 0.6631, 0.4268, 0.0345], ["N", "2a", 0.231, 0.1447, 0.0651], ["Br", "2a", 0.2139, 0.5129, 0.8924], ["Br", "2a", 0.8044, 0.2689, 0.3442]], "relaxed_in": "r²SCAN+rVV10", "starting_structure": "a measured one from the Crystallography Open Database"}, "ground_state": {"method": "r²SCAN+rVV10", "program": "dft", "energy_above_hull_meV_per_atom": 240, "magnetic_order": "none"}, "notes_on_the_results": {"notes": ["Electrons, whose edge lies at the zone-boundary point k = (0.5, 0, 0): 4.72 mₑ along b, 9.89 along a and 53 along c, with a harmonic mean of 9.03. Their density-of-states mass, with all bands and valleys, is 6.23 mₑ. At the edge's own wavevector, the next band lies 0.02 eV higher. Among the states within 0.1 eV of the edge, that vertical distance falls to zero.", "Holes, whose edge lies at the zone-boundary point k = (0, 0.5, 0): 13.5 mₑ along b, 21.0 along a and 89 along c, with a harmonic mean of 22.6. Their density-of-states mass, with all bands and valleys, is 10.7 mₑ. Two bands meet at the edge, to within 5 meV.", "The remaining notes are on the crystal's structure and ground state.", "Its volume ends 5% smaller than in the measured structure from which it began. The calculation leaves out thermal and zero-point expansion."], "on_the_method": {"known_error": "We have no test on crystals of molecules or on bands as narrow as its electrons' and holes', whose masses depend strongly on the functional, and whose real carriers often hop as small polarons."}}, "run_times": {"this_property": ["r²SCAN+rVV10 single point with band energies, 4 runs (76 atoms, 12 k-points): from 32 s (bands at 27 k-points) to 4.8 min (bands at 320 k-points) on 16 vCPUs, summing to 11 min.", "BoltzTraP2, band interpolation and Boltzmann transport (76 atoms, 4 bands, 78 irreducible k-points): 2 s on 4 vCPUs (AMD EPYC).", "Together these used 2.9 vCPU-hours."]}}